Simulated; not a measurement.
{"formula": "BaCa2MoN4", "space_group": "Pmn2_1", "property": "electric field gradients and quadrupole couplings", "method": {"name": "r²SCAN", "program": "dft", "known_error": "In our tests on 74 crystals, 83 quadrupole couplings of various elements lay typically 10% from the measured ones, and within 25% four times in five, though small ones can be far off."}, "notes": ["The gradients are for atoms at rest. Vzz is the tensor's principal value of largest size. A coupling is the size of eQVzz/h, for the isotope's tabulated quadrupole moment Q (Stone, IAEA, INDC(NDS)-0833, 2021). A site's number counts its element's sites in the structure's order.", "The remaining notes are on the crystal's structure and ground state.", "The gap in r²SCAN is typically 20 to 30% too narrow, by our tests."], "caution": "Some of these results are doubtful; see the notes after them.", "structure": {"cell": {"a": 7.934, "b": 6.324, "c": 5.848}, "sites": [["Ba", "2a", 0, 0.1522, 0], ["Ca", "4b", 0.2448, 0.329, 0.489], ["Mo", "2a", 0, 0.8058, 0.4738], ["N", "2a", 0, 0.1014, 0.5115], ["N", "2a", 0, 0.7646, 0.1591], ["N", "4b", 0.1949, 0.6817, 0.5938]], "relaxed_in": "r²SCAN", "starting_structure": "a calculated one from the Alexandria database"}, "values": {"sites": {"Ba": {"Vzz_1e21_V_per_m2": 7.11, "asymmetry": 0.51, "isotope": "137Ba", "quadrupole_coupling_size_MHz": 40.6, "highest_NQR_line_MHz": 21.2}, "Ca": {"Vzz_1e21_V_per_m2": 1.9, "asymmetry": 0.61, "isotope": "43Ca", "quadrupole_coupling_size_MHz": 1.87, "highest_NQR_line_MHz": 0.386}, "Mo": {"Vzz_1e21_V_per_m2": 4.92, "asymmetry": 0.16, "isotope": "95Mo", "quadrupole_coupling_size_MHz": 2.62, "highest_NQR_line_MHz": 0.781}, "N1": {"Vzz_1e21_V_per_m2": 0.86, "asymmetry": 0.85, "Vzz_axis": "at 73° to its shortest bond (to Mo)", "isotope": "14N", "quadrupole_coupling_size_MHz": 0.428, "highest_NQR_line_MHz": 0.411}, "N2": {"Vzz_1e21_V_per_m2": 1.17, "asymmetry": 0.13, "Vzz_axis": "at 82° to its shortest bond (to Mo)", "isotope": "14N", "quadrupole_coupling_size_MHz": 0.576, "highest_NQR_line_MHz": 0.45}, "N3": {"Vzz_1e21_V_per_m2": -0.76, "asymmetry": 0.97, "Vzz_axis": "towards a neighbouring Mo", "isotope": "14N", "quadrupole_coupling_size_MHz": 0.377, "highest_NQR_line_MHz": 0.374}}}, "ground_state": {"method": "r²SCAN", "program": "dft", "energy_above_hull_meV_per_atom": 58, "magnetic_order": "none"}, "notes_on_the_results": {"notes": ["By Löwdin's projections, N1's p orbital along the axis of Vzz holds 1.39 electrons, and the two across it 1.41 each on average; N2's p orbital along the axis of Vzz holds 1.38 electrons, and the two across it 1.40 each on average; N3's p orbital along the axis of Vzz holds 1.38 electrons, and the two across it 1.42 each on average. These counts move charge from anions to cations, so they compare only between sites with like neighbours, and to about 0.03 electron. In our tests an imbalance of under 0.2 electron followed the gradient poorly.", "Where the asymmetry is near 1, Vzz's sign and axis say little.", "The remaining notes are on the crystal's structure and ground state.", "The crystal lies 58 meV per atom above another structure of this formula, one built by analogy with a form of BaCa₂WN₄, in space group Pbca."]}, "run_times": {"this_property": ["r²SCAN single point with electric field gradients (16 atoms, 144 k-points): 28 s on 4 vCPUs (AMD EPYC).", "r²SCAN single point (16 atoms, 144 k-points): 39 s on 4 vCPUs (AMD EPYC).", "Together these used 4.5 vCPU-minutes."]}}